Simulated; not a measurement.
{"series": "on α-cristobalite SiO₂(101) with 4.9 single silanols per nm²: first MCl₅ binds at O–H and loses Cl as HCl; and in this step AlMe₃ monomer swaps Me for the grafted group's Cl", "what_changes": "the central atom M", "about": "These values are gathered from the members' own records, and the series may have further members that aren't given here. A pair of members is compared in the methods that have both. The methods disagree on it if two put it in opposite orders, each by more than any stated margin, and it's otherwise too close to tell if one is within that margin. Signs are counted likewise. A percentage is null where the mean size is within the margin. Agreement between methods doesn't show that they're right.", "quantities": [{"quantity": "the barrier from the lowest earlier minimum on the surface to the saddle, in eV", "methods_and_checks": [{"for": ["Mo", "W"], "about": "Plane-wave PAW DFT on slabs in the DFT code, with no zero-point terms. A learned potential proposed the structures, r²SCAN+rVV10 converged them, and any other method is a single point on those. This sort of step hasn't been checked against measurements. Where 17 of our saddles' energies from the gas were set against experiments, mostly for small molecules on silicon and metals, r²SCAN+rVV10 was off by 0.38 eV on average (70% of their mean size), and too low in 16. On the same structures the error was 0.30 eV (55%) in rev-vdW-DF2, 0.28 eV (51%) in RPBE. RPBE has no dispersion term, so can put a state that dispersion binds, as it does a large adsorbed molecule, far too high. The methods' agreement is therefore also counted without it. A value “on a cluster” is a hybrid's on the slab, corrected to the named method on a cluster that is cut from it, and so isn't independent of that hybrid's."}, {"for": ["Ta"], "about": "Plane-wave PAW DFT on slabs in the DFT code, with no zero-point terms. A learned potential proposed the structures, r²SCAN+rVV10 converged them, and any other method is a single point on those. This sort of step hasn't been checked against measurements. Where 17 of our saddles' energies from the gas were set against experiments, mostly for small molecules on silicon and metals, r²SCAN+rVV10 was off by 0.38 eV on average (70% of their mean size), and too low in 16. On the same structures the error was 0.30 eV (55%) in rev-vdW-DF2, 0.28 eV (51%) in RPBE. RPBE has no dispersion term, so can put a state that dispersion binds, as it does a large adsorbed molecule, far too high. The methods' agreement is therefore also counted without it."}], "members": [{"member": "Mo", "note": "A path with no barrier was found."}, {"member": "Ta", "r²SCAN+rVV10": 0.2, "HSE06-D3(BJ)": 0.15, "rev-vdW-DF2": 0.23, "RPBE": 0.23, "ωB97M-V": 0.16}, {"member": "W", "r²SCAN+rVV10": 0.0, "HSE06-D3(BJ)": -0.01, "rev-vdW-DF2": 0.0, "RPBE": 0.0, "ωB97M-V on a cluster": -0.03}], "agreement": {"margin": 0.03, "all methods but RPBE and ωB97M-V on a cluster": {"on_each_member's_sign": {"agree": 1, "disagree": 0, "too_close_to_tell": 1}, "on_each_pair's_order": {"agree": 1, "disagree": 0}}, "all methods": {"on_each_member's_sign": {"agree": 1, "disagree": 0, "too_close_to_tell": 1}, "on_each_pair's_order": {"agree": 1, "disagree": 0}}, "HSE06-D3(BJ) against r²SCAN+rVV10": {"on_each_member's_sign": {"agree": 1, "disagree": 0, "too_close_to_tell": 1}, "on_each_pair's_order": {"agree": 1, "disagree": 0}, "mean_difference": -0.03, "mean_absolute_difference_as_percent_of_the_mean_size": 30.0, "mean_absolute_difference_in_changes_between_members_as_percent_of_their_mean_size": 20.0}, "rev-vdW-DF2 against r²SCAN+rVV10": {"on_each_member's_sign": {"agree": 1, "disagree": 0, "too_close_to_tell": 1}, "on_each_pair's_order": {"agree": 1, "disagree": 0}, "mean_difference": 0.015, "mean_absolute_difference_as_percent_of_the_mean_size": 15.0, "mean_absolute_difference_in_changes_between_members_as_percent_of_their_mean_size": 15.0}, "RPBE against r²SCAN+rVV10": {"on_each_member's_sign": {"agree": 1, "disagree": 0, "too_close_to_tell": 1}, "on_each_pair's_order": {"agree": 1, "disagree": 0}, "mean_difference": 0.015, "mean_absolute_difference_as_percent_of_the_mean_size": 15.0, "mean_absolute_difference_in_changes_between_members_as_percent_of_their_mean_size": 15.0}}}, {"quantity": "the largest rise on the whole way from the reactants to the products, any desorption included, in eV", "methods_and_checks": [{"for": ["Mo", "W"], "about": "Plane-wave PAW DFT on slabs in the DFT code, with no zero-point terms. A learned potential proposed the structures, r²SCAN+rVV10 converged them, and any other method is a single point on those. This sort of step hasn't been checked against measurements. Where 17 of our saddles' energies from the gas were set against experiments, mostly for small molecules on silicon and metals, r²SCAN+rVV10 was off by 0.38 eV on average (70% of their mean size), and too low in 16. On the same structures the error was 0.30 eV (55%) in rev-vdW-DF2, 0.28 eV (51%) in RPBE. RPBE has no dispersion term, so can put a state that dispersion binds, as it does a large adsorbed molecule, far too high. The methods' agreement is therefore also counted without it. A value “on a cluster” is a hybrid's on the slab, corrected to the named method on a cluster that is cut from it, and so isn't independent of that hybrid's."}, {"for": ["Ta"], "about": "Plane-wave PAW DFT on slabs in the DFT code, with no zero-point terms. A learned potential proposed the structures, r²SCAN+rVV10 converged them, and any other method is a single point on those. This sort of step hasn't been checked against measurements. Where 17 of our saddles' energies from the gas were set against experiments, mostly for small molecules on silicon and metals, r²SCAN+rVV10 was off by 0.38 eV on average (70% of their mean size), and too low in 16. On the same structures the error was 0.30 eV (55%) in rev-vdW-DF2, 0.28 eV (51%) in RPBE. RPBE has no dispersion term, so can put a state that dispersion binds, as it does a large adsorbed molecule, far too high. The methods' agreement is therefore also counted without it."}], "members": [{"member": "Mo", "note": "A path with no barrier was found. The rise from the adsorbed complex is unknown."}, {"member": "Ta", "r²SCAN+rVV10": 1.41, "HSE06-D3(BJ)": 1.36, "rev-vdW-DF2": 1.19, "RPBE": 0.23, "ωB97M-V": 1.42}, {"member": "W", "r²SCAN+rVV10": 1.37, "HSE06-D3(BJ)": 1.3, "rev-vdW-DF2": 1.13, "RPBE": 0.0, "ωB97M-V on a cluster": 1.37}], "agreement": {"margin": 0.03, "all methods but RPBE and ωB97M-V on a cluster": {"on_each_member's_sign": {"agree": 2, "disagree": 0}, "on_each_pair's_order": {"agree": 1, "disagree": 0}}, "all methods": {"on_each_member's_sign": {"agree": 1, "disagree": 0, "too_close_to_tell": 1}, "on_each_pair's_order": {"agree": 1, "disagree": 0}}, "HSE06-D3(BJ) against r²SCAN+rVV10": {"on_each_member's_sign": {"agree": 2, "disagree": 0}, "on_each_pair's_order": {"agree": 1, "disagree": 0}, "mean_difference": -0.06, "mean_absolute_difference_as_percent_of_the_mean_size": 4.3, "mean_absolute_difference_in_changes_between_members_as_percent_of_their_mean_size": 50.0}, "rev-vdW-DF2 against r²SCAN+rVV10": {"on_each_member's_sign": {"agree": 2, "disagree": 0}, "on_each_pair's_order": {"agree": 1, "disagree": 0}, "mean_difference": -0.23, "mean_absolute_difference_as_percent_of_the_mean_size": 16.5, "mean_absolute_difference_in_changes_between_members_as_percent_of_their_mean_size": 50.0}, "RPBE against r²SCAN+rVV10": {"on_each_member's_sign": {"agree": 1, "disagree": 0, "too_close_to_tell": 1}, "on_each_pair's_order": {"agree": 1, "disagree": 0}, "mean_difference": -1.27, "mean_absolute_difference_as_percent_of_the_mean_size": 91.7, "mean_absolute_difference_in_changes_between_members_as_percent_of_their_mean_size": 475.0}}}, {"quantity": "the saddle's energy from the gas, in eV", "methods_and_checks": [{"for": ["Mo", "W"], "about": "Plane-wave PAW DFT on slabs in the DFT code, with no zero-point terms. A learned potential proposed the structures, r²SCAN+rVV10 converged them, and any other method is a single point on those. This sort of step hasn't been checked against measurements. Where 17 of our saddles' energies from the gas were set against experiments, mostly for small molecules on silicon and metals, r²SCAN+rVV10 was off by 0.38 eV on average (70% of their mean size), and too low in 16. On the same structures the error was 0.30 eV (55%) in rev-vdW-DF2, 0.28 eV (51%) in RPBE. RPBE has no dispersion term, so can put a state that dispersion binds, as it does a large adsorbed molecule, far too high. The methods' agreement is therefore also counted without it. A value “on a cluster” is a hybrid's on the slab, corrected to the named method on a cluster that is cut from it, and so isn't independent of that hybrid's."}, {"for": ["Ta"], "about": "Plane-wave PAW DFT on slabs in the DFT code, with no zero-point terms. A learned potential proposed the structures, r²SCAN+rVV10 converged them, and any other method is a single point on those. This sort of step hasn't been checked against measurements. Where 17 of our saddles' energies from the gas were set against experiments, mostly for small molecules on silicon and metals, r²SCAN+rVV10 was off by 0.38 eV on average (70% of their mean size), and too low in 16. On the same structures the error was 0.30 eV (55%) in rev-vdW-DF2, 0.28 eV (51%) in RPBE. RPBE has no dispersion term, so can put a state that dispersion binds, as it does a large adsorbed molecule, far too high. The methods' agreement is therefore also counted without it."}], "members": [{"member": "Mo", "note": "A path with no barrier was found."}, {"member": "Ta", "r²SCAN+rVV10": -0.82, "HSE06-D3(BJ)": -0.94, "rev-vdW-DF2": -0.67, "RPBE": 0.02, "ωB97M-V": -0.86}, {"member": "W", "r²SCAN+rVV10": -1.06, "HSE06-D3(BJ)": -1.21, "rev-vdW-DF2": -0.9, "RPBE": -0.37, "ωB97M-V on a cluster": -1.15}], "agreement": {"margin": 0.03, "all methods but RPBE and ωB97M-V on a cluster": {"on_each_member's_sign": {"agree": 2, "disagree": 0}, "on_each_pair's_order": {"agree": 1, "disagree": 0}}, "all methods": {"on_each_member's_sign": {"agree": 1, "disagree": 0, "too_close_to_tell": 1}, "on_each_pair's_order": {"agree": 1, "disagree": 0}}, "HSE06-D3(BJ) against r²SCAN+rVV10": {"on_each_member's_sign": {"agree": 2, "disagree": 0}, "on_each_pair's_order": {"agree": 1, "disagree": 0}, "mean_difference": -0.135, "mean_absolute_difference_as_percent_of_the_mean_size": 14.4, "mean_absolute_difference_in_changes_between_members_as_percent_of_their_mean_size": 12.5}, "rev-vdW-DF2 against r²SCAN+rVV10": {"on_each_member's_sign": {"agree": 2, "disagree": 0}, "on_each_pair's_order": {"agree": 1, "disagree": 0}, "mean_difference": 0.155, "mean_absolute_difference_as_percent_of_the_mean_size": 16.5, "mean_absolute_difference_in_changes_between_members_as_percent_of_their_mean_size": 4.2}, "RPBE against r²SCAN+rVV10": {"on_each_member's_sign": {"agree": 1, "disagree": 0, "too_close_to_tell": 1}, "on_each_pair's_order": {"agree": 1, "disagree": 0}, "mean_difference": 0.765, "mean_absolute_difference_as_percent_of_the_mean_size": 81.4, "mean_absolute_difference_in_changes_between_members_as_percent_of_their_mean_size": 62.5}}}, {"quantity": "the adsorption energy, in eV", "methods_and_checks": [{"for": ["Mo", "W"], "about": "Plane-wave PAW DFT on slabs in the DFT code, with no zero-point terms. A learned potential proposed the structures, r²SCAN+rVV10 converged them, and any other method is a single point on those. This sort of step hasn't been checked against measurements. Where 17 of our saddles' energies from the gas were set against experiments, mostly for small molecules on silicon and metals, r²SCAN+rVV10 was off by 0.38 eV on average (70% of their mean size), and too low in 16. On the same structures the error was 0.30 eV (55%) in rev-vdW-DF2, 0.28 eV (51%) in RPBE. RPBE has no dispersion term, so can put a state that dispersion binds, as it does a large adsorbed molecule, far too high. The methods' agreement is therefore also counted without it. A value “on a cluster” is a hybrid's on the slab, corrected to the named method on a cluster that is cut from it, and so isn't independent of that hybrid's."}, {"for": ["Ta"], "about": "Plane-wave PAW DFT on slabs in the DFT code, with no zero-point terms. A learned potential proposed the structures, r²SCAN+rVV10 converged them, and any other method is a single point on those. This sort of step hasn't been checked against measurements. Where 17 of our saddles' energies from the gas were set against experiments, mostly for small molecules on silicon and metals, r²SCAN+rVV10 was off by 0.38 eV on average (70% of their mean size), and too low in 16. On the same structures the error was 0.30 eV (55%) in rev-vdW-DF2, 0.28 eV (51%) in RPBE. RPBE has no dispersion term, so can put a state that dispersion binds, as it does a large adsorbed molecule, far too high. The methods' agreement is therefore also counted without it."}], "members": [{"member": "Mo", "r²SCAN+rVV10": -0.93, "HSE06-D3(BJ)": -0.79, "rev-vdW-DF2": -0.74, "RPBE": 0.12}, {"member": "Ta", "r²SCAN+rVV10": -1.02, "HSE06-D3(BJ)": -1.09, "rev-vdW-DF2": -0.9, "RPBE": -0.21, "ωB97M-V": -1.01}, {"member": "W", "note": "In its adsorbed state a bond of the surface's own has already changed.", "r²SCAN+rVV10": -1.07, "HSE06-D3(BJ)": -1.2, "rev-vdW-DF2": -0.9, "RPBE": -0.38, "ωB97M-V on a cluster": -1.13}], "agreement": {"margin": 0.03, "all methods but RPBE and ωB97M-V on a cluster": {"on_each_member's_sign": {"agree": 3, "disagree": 0}, "on_each_pair's_order": {"agree": 2, "disagree": 0, "too_close_to_tell": 1}}, "all methods": {"on_each_member's_sign": {"agree": 2, "disagree": 1}, "on_each_pair's_order": {"agree": 2, "disagree": 0, "too_close_to_tell": 1}}, "HSE06-D3(BJ) against r²SCAN+rVV10": {"on_each_member's_sign": {"agree": 3, "disagree": 0}, "on_each_pair's_order": {"agree": 3, "disagree": 0}, "mean_difference": -0.02, "mean_absolute_difference_as_percent_of_the_mean_size": 11.3, "mean_absolute_difference_in_changes_between_members_as_percent_of_their_mean_size": 192.9}, "rev-vdW-DF2 against r²SCAN+rVV10": {"on_each_member's_sign": {"agree": 3, "disagree": 0}, "on_each_pair's_order": {"agree": 2, "disagree": 0, "too_close_to_tell": 1}, "mean_difference": 0.16, "mean_absolute_difference_as_percent_of_the_mean_size": 15.9, "mean_absolute_difference_in_changes_between_members_as_percent_of_their_mean_size": 50.0}, "RPBE against r²SCAN+rVV10": {"on_each_member's_sign": {"agree": 2, "disagree": 1}, "on_each_pair's_order": {"agree": 3, "disagree": 0}, "mean_difference": 0.85, "mean_absolute_difference_as_percent_of_the_mean_size": 84.4, "mean_absolute_difference_in_changes_between_members_as_percent_of_their_mean_size": 257.1}}}, {"quantity": "the reaction energy, in eV", "methods_and_checks": [{"for": ["Mo", "W"], "about": "Plane-wave PAW DFT on slabs in the DFT code, with no zero-point terms. A learned potential proposed the structures, r²SCAN+rVV10 converged them, and any other method is a single point on those. This sort of step hasn't been checked against measurements. Where 17 of our saddles' energies from the gas were set against experiments, mostly for small molecules on silicon and metals, r²SCAN+rVV10 was off by 0.38 eV on average (70% of their mean size), and too low in 16. On the same structures the error was 0.30 eV (55%) in rev-vdW-DF2, 0.28 eV (51%) in RPBE. RPBE has no dispersion term, so can put a state that dispersion binds, as it does a large adsorbed molecule, far too high. The methods' agreement is therefore also counted without it. A value “on a cluster” is a hybrid's on the slab, corrected to the named method on a cluster that is cut from it, and so isn't independent of that hybrid's."}, {"for": ["Ta"], "about": "Plane-wave PAW DFT on slabs in the DFT code, with no zero-point terms. A learned potential proposed the structures, r²SCAN+rVV10 converged them, and any other method is a single point on those. This sort of step hasn't been checked against measurements. Where 17 of our saddles' energies from the gas were set against experiments, mostly for small molecules on silicon and metals, r²SCAN+rVV10 was off by 0.38 eV on average (70% of their mean size), and too low in 16. On the same structures the error was 0.30 eV (55%) in rev-vdW-DF2, 0.28 eV (51%) in RPBE. RPBE has no dispersion term, so can put a state that dispersion binds, as it does a large adsorbed molecule, far too high. The methods' agreement is therefore also counted without it."}], "members": [{"member": "Mo", "r²SCAN+rVV10": -0.77, "CCSD(T) on a cluster": -0.92, "HSE06-D3(BJ)": -0.81, "rev-vdW-DF2": -0.67, "RPBE": -0.69, "ωB97M-V on a cluster": -0.92}, {"member": "Ta", "note": "In RPBE another of its products lies lower.", "r²SCAN+rVV10": -0.33, "HSE06-D3(BJ)": -0.38, "rev-vdW-DF2": -0.28, "RPBE": -0.42, "ωB97M-V": -0.43}, {"member": "W", "note": "In HSE06-D3(BJ) and RPBE another of its products lies lower.", "r²SCAN+rVV10": -0.68, "HSE06-D3(BJ)": -0.71, "rev-vdW-DF2": -0.61, "RPBE": -0.75}], "agreement": {"margin": 0.03, "all methods but CCSD(T) on a cluster and RPBE and ωB97M-V on a cluster": {"on_each_member's_sign": {"agree": 3, "disagree": 0}, "on_each_pair's_order": {"agree": 3, "disagree": 0}}, "all methods": {"on_each_member's_sign": {"agree": 3, "disagree": 0}, "on_each_pair's_order": {"agree": 2, "disagree": 1}}, "HSE06-D3(BJ) against r²SCAN+rVV10": {"on_each_member's_sign": {"agree": 3, "disagree": 0}, "on_each_pair's_order": {"agree": 3, "disagree": 0}, "mean_difference": -0.04, "mean_absolute_difference_as_percent_of_the_mean_size": 6.7, "mean_absolute_difference_in_changes_between_members_as_percent_of_their_mean_size": 4.5}, "rev-vdW-DF2 against r²SCAN+rVV10": {"on_each_member's_sign": {"agree": 3, "disagree": 0}, "on_each_pair's_order": {"agree": 3, "disagree": 0}, "mean_difference": 0.0733, "mean_absolute_difference_as_percent_of_the_mean_size": 12.4, "mean_absolute_difference_in_changes_between_members_as_percent_of_their_mean_size": 11.4}, "RPBE against r²SCAN+rVV10": {"on_each_member's_sign": {"agree": 3, "disagree": 0}, "on_each_pair's_order": {"agree": 2, "disagree": 1}, "mean_difference": -0.0267, "mean_absolute_difference_as_percent_of_the_mean_size": 13.5, "mean_absolute_difference_in_changes_between_members_as_percent_of_their_mean_size": 38.6}}}]}